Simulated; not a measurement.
{"formula": "Ba6Ge2O", "space_group": "P2_1/c", "property": "elastic stiffness", "method": {"name": "r²SCAN, from the stresses under strains of about 1% with the atoms relaxed, at 0 K", "program": "dft", "known_error": "In our tests of r²SCAN on semiconductors and insulators without moments, the bulk modulus was typically 6% from the measured one (167 crystals), and the shear modulus 4%, mostly too high (57). The strained cells have tetrahedra with Blöchl's correction."}, "notes": ["The constants are the independent ones, in Voigt's notation, with x along a and y in the plane of a and b.", "The first three moduli are a polycrystal's, as Hill's means of Reuss's and Voigt's bounds, and they give the sound speeds and the Debye temperature. The hydrostatic bulk modulus is a single crystal's, in the limit of zero pressure. The minimum conductivity is Cahill's estimate of what vibrations alone would carry in the same solid fully disordered, at high temperature, and isn't the crystal's.", "An elastically stable crystal can still have unstable vibrations."], "caution": "The crystal's structure or ground state is in some doubt; see the notes after the results.", "structure": {"cell": {"a": 7.612, "b": 8.134, "c": 13.375, "beta": 124.53}, "sites": [["Ba", "4e", 0.1277, 0.2018, 0.4436], ["Ba", "4e", 0.2391, 0.6804, 0.4469], ["Ba", "4e", 0.3415, 0.0317, 0.2383], ["Ge", "4e", 0.2251, 0.0712, 0.7495], ["O", "2a", 0, 0, 0]], "relaxed_in": "r²SCAN", "starting_structure": "a calculated one from the Alexandria database"}, "values": {"bulk_modulus_GPa": 22.5, "shear_modulus_GPa": 12.0, "young_modulus_GPa": 30.6, "poisson_ratio": 0.27, "elastically_stable": true, "elastic_constants_GPa": {"C11": 40.8, "C12": 17.7, "C13": 16.8, "C22": 29.8, "C23": 14.6, "C33": 36.3, "C44": 16.5, "C55": 12.5, "C66": 13.8, "C15": 0.3, "C25": 1.0, "C35": -2.0, "C46": 0.6}, "density_g_per_cm3": 4.8, "hydrostatic_bulk_modulus_GPa": 22.2, "bulk_modulus_bounds_GPa": [22.2, 22.8], "shear_modulus_bounds_GPa": [11.6, 12.4], "universal_anisotropy_index": 0.37, "bulk_over_shear_modulus": 1.88, "young_moduli_along_x_y_z_GPa": [28.0, 20.1, 26.5], "linear_compressibilities_along_x_y_z_per_TPa": [9.41, 20.6, 14.9], "longitudinal_sound_speed_km_per_s": 2.83, "transverse_sound_speed_km_per_s": 1.58, "mean_sound_speed_km_per_s": 1.76, "debye_temperature_K": 156, "minimum_lattice_thermal_conductivity_W_per_m_K": 0.3}, "ground_state": {"method": "r²SCAN", "program": "dft", "energy_above_hull_meV_per_atom": null, "magnetic_order": "none"}, "notes_on_the_results": {"notes": ["The remaining notes are on the crystal's structure and ground state.", "In r²SCAN, a gap as narrow as this crystal's is often half the real one, or less."]}, "run_times": {"this_property": ["r²SCAN relaxation in a fixed cell for the elastic constants, 9 runs (18 atoms, 384 k-points): from 54 s (1 step) to 2.6 min (4 steps) on 16 vCPUs (AMD EPYC), summing to 15 min.", "r²SCAN single point for the elastic constants (18 atoms, 384 k-points): 59 s on 16 vCPUs (AMD EPYC).", "Together these used 4.3 vCPU-hours."]}}